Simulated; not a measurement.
{"formula": "Fe2Se3S", "space_group": "Pm", "property": "lattice thermal conductivity", "of": {"temperature_K": 300}, "method": {"name": "the phonons' Boltzmann equation with three-phonon, four-phonon and isotope scattering, and wave-like tunnelling between branches, on forces from r²SCAN", "program": "The DFT code, phono3py 4.13 and FourPhonon 1.3, with our own scripts for the force constants", "known_error": "In our test of r²SCAN near 300 K on 44 crystals that are bonded in three dimensions, it lay typically 13% above single crystals' measured values and 50% above polycrystals', and one in ten was off by a factor of 2."}, "notes": ["Se and S are ordered here on sites with like surroundings, over which a real sample may mix them at random. The conductivity is the ordered model's. Scattering by disorder is left out, so the disordered alloy's may be several times lower, above all where it mixes unlike masses.", "The conductivity is a mean over directions, for the perfect lattice as it is at 0 K, whether or not that survives to this temperature.", "The force constants were fitted to the forces in 244 randomly displaced supercells, with Born charges found by perturbation theory with r²SCAN.", "The strongest bonds set the cubic forces' share, which says little of a loosely held atom.", "The carriers' medians are weighted by the heat that each mode carries, and that of the free path needn't be the product of the other two. These medians follow whichever modes still carry the heat, so more scattering can raise them.", "Branches are counted from the lowest at each wavevector.", "The phonons' mesh has 2,431 wavevectors, and a listed mode's share of the heat is that of all its equivalent wavevectors together. The modes nearest Γ also stand for the longer waves that the mesh misses, so their shares, and those of the lowest frequencies, depend on the mesh.", "The grains' walls are taken to scatter every phonon. The values by axis within one grain include tunnelling.", "An element's sites are numbered in the order in which the structure lists them.", "Wavevectors q are in the reciprocal axes of the conventional cell."], "structure": {"cell": {"a": 4.704, "b": 3.534, "c": 5.674, "beta": 91.01}, "sites": [["Fe", "1a", 0, 0, 0], ["Fe", "1b", 0.4848, 0.5, 0.4875], ["Se", "1a", 0.2013, 0, 0.6242], ["Se", "1a", 0.7759, 0, 0.3632], ["Se", "1b", 0.6998, 0.5, 0.869], ["S", "1b", 0.2789, 0.5, 0.1254]], "relaxed_in": "r²SCAN", "starting_structure": "a calculated one from the Open Quantum Materials Database"}, "values": {"conductivity_W_per_m_K": 22, "conductivity_by_axis_W_per_m_K": {"a": 20, "b": 28, "c": 20}, "principal_conductivities_W_per_m_K": [19, 21, 28], "isotopically_pure_conductivity_W_per_m_K": 25, "conductivity_in_100_nm_grains_W_per_m_K": 14, "conductivity_by_axis_within_one_100_nm_grain_W_per_m_K": {"a": 12, "b": 18, "c": 12}, "frequency_below_which_heat_is_carried_in_100_nm_grains_cm-1": {"50%": 127, "90%": 226}, "percent_of_heat_by_the_lowest_three_branches_in_100_nm_grains": 69, "lattice_thermal_diffusivity_mm2_per_s": 9.6, "isochoric_heat_capacity_MJ_per_m3_K": 2.34, "heat_carriers": {"median_free_path_nm": 53, "median_speed_km_per_s": 3.4, "median_lifetime_ps": 15, "percent_of_heat_capacity_that_carries_half_the_heat": 3.1}, "frequency_below_which_heat_is_carried_cm-1": {"50%": 108, "90%": 201}, "percent_of_heat_by_frequency_cm-1": {"0 to 25": 3, "25 to 50": 14, "50 to 75": 12, "75 to 100": 15, "100 to 125": 17, "125 to 150": 14, "150 to 175": 8, "175 to 200": 6, "200 to 225": 4, "225 to 250": 2, "over 250": 4}, "percent_of_heat_by_branch": {"1": 29, "2": 23, "3": 27, "4": 5, "5": 4, "6": 2, "7 to 18": 10}, "modes_that_carry_the_most_heat": [{"branch": 3, "at": "q = (1/13, 0, 0)", "equivalent_wavevectors": 2, "frequency_cm-1": 34, "speed_km_per_s": 6.2, "lifetime_ps": 130, "percent_of_heat": 1.5}, {"branch": 3, "at": "q = (0, 1/17, 0)", "equivalent_wavevectors": 2, "frequency_cm-1": 34, "speed_km_per_s": 6.1, "lifetime_ps": 110, "percent_of_heat": 1.3}, {"branch": 1, "at": "q = (1/13, 1/17, 0)", "equivalent_wavevectors": 4, "frequency_cm-1": 27, "speed_km_per_s": 3.5, "lifetime_ps": 190, "percent_of_heat": 1.2}, {"branch": 3, "at": "q = (0, 1/17, 1/11)", "equivalent_wavevectors": 4, "frequency_cm-1": 47, "speed_km_per_s": 6.1, "lifetime_ps": 61, "percent_of_heat": 1.2}, {"branch": 1, "at": "q = (0, 0, 1/11)", "equivalent_wavevectors": 2, "frequency_cm-1": 19, "speed_km_per_s": 3.5, "lifetime_ps": 280, "percent_of_heat": 1.0}, {"branch": 1, "at": "q = (0, 1/17, 0)", "equivalent_wavevectors": 2, "frequency_cm-1": 20, "speed_km_per_s": 3.5, "lifetime_ps": 240, "percent_of_heat": 0.9}, {"branch": 3, "at": "q = (0, 0, 1/11)", "equivalent_wavevectors": 2, "frequency_cm-1": 37, "speed_km_per_s": 6.9, "lifetime_ps": 57, "percent_of_heat": 0.8}, {"branch": 3, "at": "q = (1/13, 1/17, 0)", "equivalent_wavevectors": 4, "frequency_cm-1": 51, "speed_km_per_s": 6.4, "lifetime_ps": 37, "percent_of_heat": 0.8}], "heat_capacity_weighted_anharmonic_linewidth_percent_of_frequency": 0.26, "cubic_forces_at_classical_thermal_displacements_percent_of_harmonic": 11, "four_phonon_percent_of_heat_carrying_phonons_scattering": 3, "tunnelling_percent_of_conductivity": 0}, "ground_state": {"method": "r²SCAN", "program": "dft", "energy_above_hull_meV_per_atom": 38, "magnetic_order": "none"}, "notes_on_the_results": {"notes": ["The direction of the lowest principal value lies 44° from the normal to a and b.", "The conductivity would be 4% higher without four-phonon scattering, and 2% lower in the relaxation-time approximation.", "Our own correction for the longest sound waves, which phono3py's mesh samples poorly, gives 6% of the conductivity.", "By the fitted force constants, the lowest optical mode at Γ is 158 cm⁻¹, moving the atoms mostly along b, with 62% of its kinetic energy on Se (34% on Se3 and 15% on Se1) and 38% on Fe (23% on Fe1 and 14% on Fe2); and the lowest mode of the waves that double the cell, at q = (0, 0, 1/2), is 95 cm⁻¹, moving the atoms mostly along b, with 73% of its kinetic energy on Se (36% on Se1 and 26% on Se2) and 27% on Fe (25% on Fe2). A mode can be low because its atoms are heavy, so these shares needn't show which atom is held most loosely.", "A separate calculation of its harmonic spectrum, by frozen waves, found no imaginary mode at its own wavevectors.", "The remaining notes are on the crystal's structure and ground state.", "At its size, the gap in r²SCAN is typically 20 to 40% too narrow, by our tests, and can be under half the real one."]}, "run_times": {"this_property": ["Drawing of randomly displaced supercells: 1 s on 4 vCPUs (AMD EPYC).", "r²SCAN single point, 246 runs: from 11 s (18 atoms, 18 k-points) to 37 s (30 atoms, 18 k-points) on 4 vCPUs (AMD EPYC), summing to 91 min.", "r²SCAN single point, 2 runs (30 atoms, 40 k-points): 18 to 22 s each on 16 vCPUs (AMD EPYC).", "r²SCAN DFPT permittivity and Born charges with their ground state (6 atoms, 240 k-points, further k-points of its own for the field's response): 23 s on 16 vCPUs (AMD EPYC).", "phono3py and FourPhonon, phonon Boltzmann transport with three-phonon scattering and randomly sampled four-phonon processes, after a fit of force constants to given forces (6 atoms, 2,431 three-phonon q-points): 12 min on 16 vCPUs (Intel Xeon).", "Together these used 9.5 vCPU-hours."]}}